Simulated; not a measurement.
{"formula": "La3CoAl3Ge2", "space_group": "P-62m", "property": "electric field gradients and quadrupole couplings", "method": {"name": "r²SCAN", "program": "dft", "known_error": "In our tests on 74 crystals, none a known magnet or with a U, 83 quadrupole couplings lay typically 10% from the measured ones, but small ones can be far off, and in four salts with nearly degenerate d orbitals Fe's Mössbauer splittings were mostly 1.6 to 3 times too large."}, "notes": ["The gradients are for atoms at rest. Vzz is the tensor's principal value of largest size. A coupling is the size of eQVzz/h, for the isotope's tabulated quadrupole moment Q (Stone, IAEA, INDC(NDS)-0833, 2021).", "The gradients are those of the magnetic state, whose order, uneven filling of the orbitals or slight distortion can give a site a gradient or an asymmetry that the structure's symmetry forbids. Where it makes a site's atoms differ, the largest is given. An NQR line leaves out the hyperfine field of that order, which would split it.", "The remaining notes are on the crystal's structure and ground state.", "r²SCAN puts the magnetic metals Cr, Fe and Co too low in energy beside many of their compounds, so one that has been made can seem unstable, most of all where that element is among its competing phases.", "r²SCAN can give a metal moments that are too large, or that the real one lacks, and can choose the wrong order."], "caution": "Some of these results are doubtful; see the notes after them.", "values": {"sites": {"La": {"Vzz_1e21_V_per_m2": 4.81, "asymmetry": 0.88, "isotope": "139La", "quadrupole_coupling_size_MHz": 23.9, "highest_NQR_line_MHz": 4.7}, "Co": {"Vzz_1e21_V_per_m2": 5.43, "asymmetry": 0.0, "isotope": "59Co", "quadrupole_coupling_size_MHz": 55.1, "highest_NQR_line_MHz": 11.8}, "Al": {"Vzz_1e21_V_per_m2": -2.3, "asymmetry": 0.1, "Vzz_axis": "along c", "isotope": "27Al", "quadrupole_coupling_size_MHz": 8.15, "highest_NQR_line_MHz": 2.44}, "Ge": {"Vzz_1e21_V_per_m2": -13.2, "asymmetry": 0.0, "isotope": "73Ge", "quadrupole_coupling_size_MHz": 62.7, "highest_NQR_line_MHz": 10.5}}}, "structure": {"cell": {"a": 7.266, "c": 4.365}, "sites": [["La", "3f", 0.4004, 0, 0], ["Co", "1a", 0, 0, 0], ["Al", "3g", 0.7815, 0, 0.5], ["Ge", "2d", "1/3", "2/3", 0.5]], "relaxed_in": "r²SCAN", "starting_structure": "a calculated one from the Alexandria database"}, "ground_state": {"method": "r²SCAN", "program": "dft", "energy_above_hull_meV_per_atom": 88, "magnetic_order": "antiferromagnetic"}, "notes_on_the_results": {"notes": ["By Löwdin's projections, Al's p orbital along the axis of Vzz holds 0.86 electrons, and the two across it 0.66 each on average. These counts move charge from anions to cations, so they compare only between sites with like neighbours, and to about 0.03 electron. In our tests such counts followed large changes of a gradient, but not always those of about 10%.", "At La, Co and Ge, a coarser mesh of k-points may change the gradient by up to a quarter, or by 0.04 × 10²¹ V/m² where it is small.", "Where the asymmetry is near 1, Vzz's sign and axis say little."]}, "run_times": {"this_property": ["r²SCAN single point with electric field gradients, 2 runs (18 atoms, spin-polarised): 42 s (294 k-points) and 53 s (648 k-points) on 16 vCPUs (AMD EPYC).", "r²SCAN single point (18 atoms, 294 k-points, spin-polarised): 54 s on 16 vCPUs (AMD EPYC).", "Together these used 40 vCPU-minutes."]}}